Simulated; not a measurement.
{"formula": "TiNiRhAl", "space_group": "F-43m", "property": "band gap and magnetic moments under pressure", "method": {"name": "r²SCAN, from cells of slightly less and more volume with the shape and atoms relaxed, at 0 K", "program": "dft", "known_error": "In our tests of r²SCAN on nine mostly stiff crystals without moments, the gap's dE/d ln V was on average 1.0 eV from the measured one and its dE/dP 7 meV per GPa, though a soft crystal's error per GPa can be many times that, and those tests say nothing of a magnet's slopes."}, "notes": ["The remaining notes are on the crystal's structure and ground state.", "r²SCAN can choose the wrong magnetic order, or give one to a crystal that really has none."], "caution": "Some of these results are doubtful; see the notes after them.", "values": {"gap_slope_with_pressure_meV_per_GPa": 1.1, "gap_slope_with_log_volume_eV": -0.22, "least_direct_gap_slope_with_log_volume_eV": 0.35, "log_moment_slope_with_log_volume": 1.0, "hydrostatic_bulk_modulus_GPa": 194}, "structure": {"cell": {"a": 5.981}, "sites": [["Ti", "4a", 0, 0, 0], ["Ni", "4c", 0.25, 0.25, 0.25], ["Rh", "4d", 0.75, 0.75, 0.75], ["Al", "4b", 0.5, 0.5, 0.5]], "relaxed_in": "r²SCAN", "starting_structure": "a calculated one from the Open Quantum Materials Database"}, "ground_state": {"method": "r²SCAN", "program": "dft", "energy_above_hull_meV_per_atom": 33, "band_gap_eV": 0.1, "magnetic_order": "antiferromagnetic"}, "notes_on_the_results": {"notes": ["With 1% less and more volume (steps of 0.01 in ln V), and the shape and atoms relaxed, in the same magnetic order, the pressure changes by +1.98 and −1.90 GPa, which is a bulk modulus of 194 GPa.", "The r²SCAN gap changes by +2 meV when squeezed and by −2 meV when stretched, so dE/d ln V is −0.22 eV and dE/dP is 1.1 meV per GPa.", "The least direct gap changes by −4 meV when squeezed and by +3 meV when stretched, so its dE/d ln V is 0.35 eV and its dE/dP is −1.8 meV per GPa.", "The integral of the spin density's size, which is 0.27 μB per atom, changes by −1.00% when squeezed and by +0.99% when stretched, so d ln m/d ln V is 1.00.", "A slope of under 1 eV in the volume is within the method's error, so even its sign is unsure.", "The remaining notes are on the crystal's structure and ground state.", "Calculated moments can open a gap as narrow as this crystal's in one that is really a metal, as r²SCAN's do in TaSe₂, though a real gap may also be wider."]}, "run_times": {"this_property": ["r²SCAN relaxation in a fixed cell, 5 runs (8 atoms, 864 k-points, spin-polarised): from 11 s (1 step) to 31 s (4 steps) on 16 vCPUs, summing to 95 s.", "r²SCAN single point with band energies, 3 runs (8 atoms, 864 k-points, bands at 152 k-points, spin-polarised): 17 to 22 s each on 16 vCPUs, summing to 57 s.", "Together these used 41 vCPU-minutes."]}}